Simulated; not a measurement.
{"formula": "LaV3O9", "space_group": "P2_1/m", "property": "point defect", "of": {"defect": "interstitial V"}, "method": {"name": "HSE06 supercell at one k-point, with the atoms held where r²SCAN left them after a search in PBEsol, and corrected for its size", "program": "VASP 6.6.1, with our DFT code for the band gap and the permittivities, and pydefect 0.10.1 for the correction", "known_error": "This sort of defect wasn't checked systematically, but donors' levels deeper than 0.1 eV were 0.3 eV from measured ones on average, and anion vacancies' 0.5 eV."}, "notes": ["Charges from +5 to −1 were calculated, in a supercell of 78 atoms whose images lie 9.5 Å apart. There, at one mean-value k-point, away from Γ, VASP relaxed 36 defect structures with PBEsol, and then, with r²SCAN, the best at each charge that the defect held. A relaxation stops, often at its first step in the second functional, once it is predicted to gain under 4 meV more in the first or 8 meV in the second, and that gain is counted. One that runs out of steps may have up to 50 meV left. The size correction (after Kumagai and Oba) uses a static permittivity of 10 to 20 by axis.", "VASP then ran HSE06 on six of the defect's structures and on the perfect cell, with the atoms held. Those are the states that were stable in r²SCAN or might become so, and the hybrid hasn't tested any other charge. The valence-band top is the perfect cell's highest level, moved by r²SCAN's step from its k-point to the true top, and the gap of 4.2 eV is HSE06's by our DFT code.", "Only its likeliest places were calculated, so a lower one may have been missed. Only the nearest neighbours are listed, so longer bonds may be left out.", "In such a compound of V, HSE06's gap may be too wide as well as too narrow, and the levels' depths err with it.", "The remaining notes are on the crystal's structure and ground state.", "In our tests on thirteen oxides of pentavalent V, the gap in r²SCAN was from 13% narrower than the measured one to 30% wider, and more often wider."], "caution": "Some of these results are doubtful; see the notes after them.", "values": {"host_band_gap_eV": 4.2, "stable_charges": [5, 3, 2, 1, 0], "transition_levels": [{"charges": "+5/+3", "above_valence_band_eV": 1.34, "below_conduction_band_eV": 2.86}, {"charges": "+3/+2", "above_valence_band_eV": 2.22, "below_conduction_band_eV": 1.99}, {"charges": "+2/+1", "above_valence_band_eV": 2.57, "below_conduction_band_eV": 1.63}, {"charges": "+1/0", "above_valence_band_eV": 2.97, "below_conduction_band_eV": 1.23}]}, "structure": {"cell": {"a": 4.974, "b": 9.489, "c": 7.44, "beta": 100.25}, "sites": [["La", "2e", 0.0784, 0.25, 0.0009], ["V", "2e", 0.7358, 0.25, 0.3487], ["V", "4f", 0.4441, 0.5725, 0.3011], ["O", "2e", 0.0654, 0.25, 0.3532], ["O", "2e", 0.6141, 0.25, 0.125], ["O", "2e", 0.7165, 0.25, 0.723], ["O", "4f", 0.2227, 0.0089, 0.1442], ["O", "4f", 0.2817, 0.1096, 0.7815], ["O", "4f", 0.3883, 0.5926, 0.5598]], "relaxed_in": "r²SCAN", "starting_structure": "a calculated one from the Materials Project"}, "ground_state": {"method": "r²SCAN", "program": "our DFT code", "energy_above_hull_meV_per_atom": 14, "magnetic_order": "none"}, "notes_on_the_results": {"notes": ["As the Fermi level rises through the gap, the defect's charge goes from +5 to +3, then +2, then +1, then 0. (+5/+3) lies 1.34 eV above the valence-band top and 2.86 eV below the conduction-band bottom. It takes more than one electron at once (negative U), and there the charge +4 lies 0.10 eV higher. (+3/+2) lies 2.22 eV above the valence-band top and 1.99 eV below the conduction-band bottom. (+2/+1) lies 2.57 eV above the valence-band top and 1.63 eV below the conduction-band bottom. (+1/0) lies 2.97 eV above the valence-band top and 1.23 eV below the conduction-band bottom. No negative state was found to be stable in the gap.", "Counting from the valence-band top, the study from r²SCAN's energies, in the same gap, has (+5/+4) at 1.47 eV; (+4/+3) at 1.85 eV; (+3/+2) at 2.15 eV; (+2/0) at 2.95 eV.", "At a charge of +3, with two unpaired electrons and 83% of the atoms' spin on two V, it has 4 O at 1.67 to 1.90 Å, and one O atom has moved 1.0 Å towards it. At a charge of +2, with one unpaired electron and 88% of the atoms' spin on three V, it has 5 O at 1.72 to 1.96 Å. At a charge of +1, with four unpaired electrons and 89% of the atoms' spin on three V, it has 5 O at 1.75 to 2.10 Å, and one O atom has moved 0.9 Å towards it. At a charge of +5, it has 4 O at 1.63 to 1.87 Å, and one V atom has moved 1.1 Å away from it. At a charge of 0, with three unpaired electrons and 84% of the atoms' spin on three V, it has 5 O at 1.86 to 2.06 Å.", "At a charge of +4, HSE06 leaves a force of 2.7 eV/Å, net of any in the perfect cell, on an atom of a localised state that misses being stable by 0.10 eV, so that state might gain up to some tenths of an eV by relaxing.", "Where V has a partly filled d or f shell, its levels are less sure, since its structures and spins are r²SCAN's, and a hybrid too can misplace such a shell. At a charge of +5 the correction for the cell's size is 2.9 eV. It takes the charge as a point, and hasn't been tested here at so high a charge, so what rests on that state is less sure than usual."]}, "run_times": {"this_property": ["Our DFT code, r²SCAN single point (26 atoms, 24 k-points): 10 s on 4 vCPUs (AMD EPYC).", "Our DFT code, HSE06 single point with band energies (26 atoms, 24 k-points, bands at 3 k-points): 2.2 min on 16 vCPUs (AMD EPYC).", "Our DFT code, r²SCAN single point with band energies (26 atoms, 63 k-points, bands at 4 k-points): 9 s on 16 vCPUs (AMD EPYC).", "Our DFT code, r²SCAN DFPT Γ-point phonons, permittivity and Born charges with their ground state (26 atoms, 48 k-points, further k-points of its own for the field's response): 98 s on 16 vCPUs (AMD EPYC).", "pydefect, finite-size charge corrections, 47 runs: 1 to 4 s each on 4 vCPUs (AMD EPYC), summing to 1.9 min.", "Its runs, timed or not, include those on the perfect crystal, and the semilocal search for the defect's structures."]}}